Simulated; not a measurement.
{"property": "XPS core-level shifts at a defect", "host": "cubic BN", "formula": "BN", "space_group": "F-43m", "defect": "Mg on a site of B next to a vacancy of N", "symbol": "Mg_B–v_N(0)", "charge": 0, "series": ["Core-level shifts of Mg in cubic BN", "Core-level shifts of the host's atoms around a guest on a site of B next to a vacancy of N in cubic BN"], "method": "Every value is calculated by DFT, and not measured, in the plane-wave PAW program VASP 6.6.1. The cell has 216 sites, on a lattice from r²SCAN in our DFT code, with one mean-value k-point, a cutoff of 410 eV and the PAW files B_GW, Mg_GW and N. The start is the lowest state of this charge in an earlier search of many sites, shapes and spins, in r²SCAN and HSE06. Its relaxation is in the meta-GGA r²SCAN, as a closed shell. That state's bonds, charges and core levels are used to choose at most three atoms, within 5.5 Å of the defect. On that structure, r²SCAN, the screened hybrid HSE06 and the GGA PBEsol give each one's binding energy as the difference of two total energies (ΔSCF), without and with a whole core hole. Its electron leaves the cell, the valence electrons relax, and the atoms and the other core electrons are held. The hole has no spin, and there is no spin–orbit coupling. Such an energy holds a constant of the PAW file, so only its shift is given, from a reference in the same supercell. Our own code aligns each cell with the perfect one by its far atoms' core levels, and takes out the potential of a charged defect's images, as Kumagai and Oba's point charges (Phys. Rev. B 89, 195205) in the crystal's calculated static permittivity. Bader charges are from critic2, with the smooth valence density summed in the whole density's basins, so they can differ from all-electron ones. The warm-ups start from neutral atoms' density, which in a charged cell draws a harmless warning from VASP's mixer (BRMIX).", "definitions": "A positive shift is to a higher binding energy. It's that between two peaks of one sample, with one Fermi level, in the limit of few defects. A defect that moves the Fermi level also moves all the peaks together, which isn't counted. A charged defect's own potential is counted, with no screening by free carriers or by a nearby defect of the other sign. The initial-state part is from the Kohn–Sham core level in the ground state, and the screening part is the rest, which is negative where the electrons screen the hole better than at the reference. The final state is the one that an SCF with a closed shell reached, and there are no satellites, widths or intensities. Few atoms lie beside a dilute defect, so a shift doesn't show that its peak could be seen. A small v is a vacancy.", "lab_check": "This method missed its lab check, whose mark was a mean miss of 25%. On 36 shifts of a host's atom with one or two known bonds changed, r²SCAN's mean miss was 0.63 eV, or 56% of the measured shifts' mean size (59% in HSE06 and 52% in PBEsol). Of the 34 that were measured at 0.3 eV or more, it gave 33 the right sign and 1 almost no shift, but it gave the smaller shift of Si–H in silicon the wrong sign. All are lines of O, C, Si, Ge or As, so no metal's line was checked, and none was measured at a lone defect in a bulk crystal. They are of the same bond at a surface, at an interface or in a film, where its strain, screening and charge differ. Our shift was too large in 13 of the 14 where our defect was charged (mostly O–H), and too small in 15 of the 22 where it was neutral. On 6 shifts between two forms of a guest, mostly in heavily doped or implanted samples, r²SCAN's mean miss was 2.55 eV (89%), with every sign right. Most of that miss is from two shifts in SiO₂ between forms of opposite charge, which it made about 2.5 times too large.", "known_error": "In our tests in r²SCAN, a cell about twice as large moved 35 shifts at 16 charged defects by a mean 0.02 eV (1.5% of their mean size) and at most 0.08, and 12 shifts at 6 neutral ones by a mean 0.04 eV (6%) and at most 0.15, at a deep defect in silicon. A cutoff of 600 eV with harder PAW files for the light elements moved 20 shifts by a mean 0.01 eV (0.7%). Like atoms' core levels in the perfect cells differ by up to 0.04 eV, and mostly by under 0.01, so a shift of under 0.1 eV means little. Searching 61 defects again, with three times the random moves, found a lower state at 7 of their 183 stable charges (4%).", "notes": ["Any electrons in the empty site are counted in its neighbours' Bader charges, and can be shared out unevenly among like atoms, so only their sum is reliable.", "In our test on one pair of gas molecules, the frozen core of this PAW file for Mg made the Mg 2p shift 13% larger than all-electron ΔSCF's in PySCF.", "In our test on one pair of gas molecules, the frozen core of this PAW file for B made the B 1s shift 7% larger than all-electron ΔSCF's in PySCF."], "lines": [{"line": "Mg 2p", "atom": "Mg1", "which": "the defect's own Mg", "neighbours_in_r²SCAN": "3 N at 1.91 Å and 3 B at 2.36 Å", "Bader_charge_in_r²SCAN_e": 1.56, "against": "the line of Mg_B(-1) in the same crystal", "shift_eV": {"r²SCAN": 1.47, "HSE06": 1.52, "PBEsol": 1.45}, "agreement_between_methods": "The three methods agree on the sign. They span 0.07 eV, or 5% of their mean size.", "parts_in_r²SCAN_eV": {"initial_state": 1.6, "screening": -0.13}, "alignment_and_images_included_in_r²SCAN_eV": 0.45, "reference_sites_in_r²SCAN": [{"neighbours": "4 N at 1.82 Å", "Bader_charge_e": 1.55}]}, {"line": "N 1s", "atom": "N5", "which": "the N whose bonds the defect changes most, or one of several such, which is on or near a site of its own, 1.9 Å from the nearest part of the defect", "neighbours_in_r²SCAN": "3 B at 1.50 Å and 1 Mg at 1.91 Å", "Bader_charge_in_r²SCAN_e": -2.23, "against": "the line of N in the perfect crystal", "shift_eV": {"r²SCAN": -1.54, "HSE06": -1.59, "PBEsol": -1.53}, "agreement_between_methods": "The three methods agree on the sign. They span 0.06 eV, or 4% of their mean size.", "parts_in_r²SCAN_eV": {"initial_state": -1.73, "screening": 0.19}, "alignment_and_images_included_in_r²SCAN_eV": -0.04, "reference_sites_in_r²SCAN": [{"neighbours": "4 B at 1.56 Å", "Bader_charge_e": -2.19}]}, {"line": "B 1s", "atom": "B3", "which": "the B whose bonds the defect changes most, or one of several such, which is on or near a site of its own, 1.7 Å from the nearest part of the defect", "neighbours_in_r²SCAN": "3 N at 1.50 to 1.53 Å", "Bader_charge_in_r²SCAN_e": 1.73, "against": "the line of B in the perfect crystal", "shift_eV": {"r²SCAN": -0.46, "HSE06": -0.35, "PBEsol": -0.39}, "agreement_between_methods": "The three methods agree on the sign. They span 0.11 eV, or 28% of their mean size.", "parts_in_r²SCAN_eV": {"initial_state": 0.43, "screening": -0.89}, "alignment_and_images_included_in_r²SCAN_eV": -0.04, "reference_sites_in_r²SCAN": [{"neighbours": "4 N at 1.56 Å", "Bader_charge_e": 2.19}]}], "structure_in_r²SCAN": {"shape": "One Mg lies 0.41 Å from a 4-fold site of B, with 3 N at 1.91 Å and 3 B at 2.36 Å. A 4-fold site of N is empty, 1.15 Å from the Mg.", "largest_force_eV_per_Å": 0.02, "triplet_above_the_closed_shell_at_this_structure_and_k_point_eV": 3.01, "nearest_and_most_shifted_atoms": {"columns": "atom, x, y and z (Å from the defect's middle), Bader charge (e), and initial-state shift (eV; B 1s, Mg 2p and N 1s) from its own site in the perfect crystal, or for one of the defect's own atoms from its reference", "rows": ["Mg1 -0.333 0.333 0.333 +1.56 +1.60", "B2 1.325 -1.323 0.611 +1.74 +0.43", "B3 -0.611 -1.323 -1.325 +1.73 +0.43", "B4 1.324 0.612 -1.324 +1.74 +0.44", "N5 -1.567 -0.437 1.567 -2.23 -1.73", "N6 0.437 1.567 1.567 -2.23 -1.72", "N7 -1.567 1.567 -0.437 -2.23 -1.72", "N8 0.333 -2.130 1.457 -2.20 +0.41", "N9 -1.457 -2.130 -0.333 -2.20 +0.41", "N10 2.131 1.458 -0.333 -2.20 +0.41", "N11 2.131 -0.332 1.457 -2.20 +0.42", "N12 0.333 1.458 -2.131 -2.20 +0.41", "N13 -1.457 -0.332 -2.131 -2.20 +0.42", "N14 2.144 -2.143 -0.339 -2.22 +0.42", "N15 2.143 -0.338 -2.143 -2.22 +0.42", "N16 0.339 -2.143 -2.143 -2.22 +0.42", "B17 -2.372 0.546 2.372 +2.21 -0.45", "B18 -0.546 2.373 2.372 +2.21 -0.45", "B19 -2.372 2.373 0.546 +2.21 -0.45"]}, "references": {"Mg_B(-1)": "One Mg lies on a 4-fold site of B, with 4 N at 1.82 Å."}, "primitive_cell_Å": ["1.8049 -1.8049 0.0000", "-1.8049 0.0000 -1.8049", "1.8049 1.8049 0.0000"], "supercell_matrix": [[-3, 0, 3], [-3, 0, -3], [-3, -6, -3]], "nearest_image_Å": 10.8}, "run_times": ["r²SCAN relaxation in VASP, with core levels and a triplet's single point, 2 runs (215 to 216 atoms): 321 to 569 s each on 16 vCPUs (AMD EPYC).", "r²SCAN relaxation of the perfect cell in VASP, with core levels (216 atoms): 154 s on 16 vCPUs (AMD EPYC).", "r²SCAN single point in VASP, and its Bader charges in critic2, 3 runs (215 to 216 atoms): 114 to 168 s each on 16 vCPUs (AMD EPYC).", "r²SCAN single points without a core hole and with each, in VASP, from a semilocal warm-up, 4 runs (215 to 216 atoms): 161 to 935 s each on 16 vCPUs (AMD EPYC).", "HSE06 single point without a core hole, in VASP, from a semilocal warm-up, 3 runs (215 to 216 atoms): 361 to 555 s each on 16 vCPUs (AMD EPYC, Intel Xeon).", "HSE06 single point with a core hole, in VASP, from a semilocal warm-up, 6 runs (215 to 216 atoms): 319 to 690 s each on 16 vCPUs (AMD EPYC, Intel Xeon).", "PBEsol single points without a core hole and with each, in VASP, from a semilocal warm-up, 4 runs (215 to 216 atoms): 101 to 253 s each on 16 vCPUs (AMD EPYC).", "PBEsol single point without a core hole, in VASP, from a semilocal warm-up (216 atoms): 150 s on 16 vCPUs (AMD EPYC)."]}